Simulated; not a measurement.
{"formula": "MgSn2F6", "space_group": "P2_1/c", "property": "surface energy and band edges", "of": {"face": "(0 0 1)", "termination": "Sn, with F at 0.27 Å beneath it as cut"}, "method": {"name": "r²SCAN on a slab, with HSE06 for the band edges that are marked so", "program": "dft", "known_error": "In our tests on ten faces, ionisation energies were on average 0.4 eV off in HSE06 and 0.8 in r²SCAN, and up to 1.1 and 1.7 too low (MgO), and seven faces' affinities 0.3 and 0.4 eV off on average, and up to 0.9 and 1.2; the surface energy is untested."}, "notes": ["The cut isn't flat, but goes round some atoms.", "The cut breaks 4.7 Sn–F (2.08 Å) bonds per nm², for the two new faces together.", "The slab is bare and stoichiometric. A learned potential (PET-OMat) chose its cut and starting positions, from which r²SCAN relaxed it, with its middle held. A reconstruction may have been missed.", "The values leave out spin–orbit coupling.", "The remaining notes are on the crystal's structure and ground state.", "The gap of a halide in r²SCAN is typically 25 to 35% too narrow, by our tests."], "structure": {"cell": {"a": 5.533, "b": 7.756, "c": 9.393, "beta": 124.01}, "sites": [["Mg", "2a", 0, 0, 0], ["Sn", "4e", 0.2648, 0.1197, 0.7411], ["F", "4e", 0.1799, 0.1169, 0.2239], ["F", "4e", 0.2978, 0.6848, 0.6088], ["F", "4e", 0.2715, 0.1313, 0.9657]], "relaxed_in": "r²SCAN", "starting_structure": "a calculated one from the Alexandria database", "slab": {"atoms": 54, "thickness_A": 23.4, "surface_cell": {"a": 5.53, "b": 7.76, "gamma": 90.0}}}, "values": {"surface_energy_J_per_m2": 0.32, "ionisation_energy_eV": 6.8, "electron_affinity_eV": 2.27, "ionisation_energy_hse06_eV": 7.14, "electron_affinity_hse06_eV": 1.92, "gap_at_face_eV": 4.54, "tensile_surface_stress_averaged_over_directions_N_per_m": 0.3, "outer_atoms_move_out_from_slab_middle_A": {"Sn": -0.48}}, "ground_state": {"method": "r²SCAN", "program": "dft", "energy_above_hull_meV_per_atom": 27, "magnetic_order": "none"}, "notes_on_the_results": {"notes": ["Relaxing forms new Sn–F bonds of 2.18 Å in place of severed ones.", "The remaining notes are on the crystal's structure and ground state.", "An estimate puts this formula's other structure higher. It rests on a stored DFT result in the DFT code's r²SCAN+rVV10, shifted by a fit to the scale of the DFT code's r²SCAN. Only the shift depends on a structure that a learned potential relaxed."]}, "run_times": {"this_property": ["The learned potential PET-OMat, first guess at the structure, which DFT may not use (18 atoms): 13 s on 4 vCPUs (AMD EPYC).", "The learned potential PET-OMat, screening and relaxations of candidate slabs, 3 runs (at most 128 atoms): from 2.4 min (1 face) to 13 min (13 faces) on 16 vCPUs, summing to 18 min.", "r²SCAN relaxation in a fixed cell, 10 runs (cell with vacuum): from 30 s (36 atoms, 9 k-points, 5 steps) to 2.6 min (108 atoms, 6 k-points, 12 steps) on 16 vCPUs (Intel Xeon), summing to 8.9 min.", "r²SCAN single point, 14 runs: from 13 s (36 atoms, 8 k-points, cell with vacuum) to 64 s (108 atoms, 8 k-points, cell with vacuum) on 16 vCPUs (Intel Xeon), summing to 6.8 min.", "r²SCAN single point, 5 runs: from 11 s (18 atoms, 48 k-points) to 47 s (36 atoms, 6 k-points, cell with vacuum) on 4 vCPUs (Intel Xeon), summing to 2.2 min.", "r²SCAN single point with band energies, 5 runs (cell with vacuum): from 60 s (54 atoms, 8 k-points, bands at 22 k-points) to 3.0 min (108 atoms, 8 k-points, bands at 22 k-points) on 16 vCPUs (Intel Xeon), summing to 8.7 min.", "r²SCAN single point with band energies, 2 runs (18 atoms, bands at 1 k-point): 12 s (16 k-points) and 14 s (24 k-points) on 4 vCPUs (Intel Xeon).", "HSE06 single point with band energies (18 atoms, 16 k-points, bands at 6 k-points): 18 s on 16 vCPUs (Intel Xeon).", "HSE06 single point, 4 runs (36 atoms, 6 k-points, cell with vacuum): 66 s to 3.1 min each on 16 vCPUs (Intel Xeon), summing to 6.8 min.", "Together these used 13 vCPU-hours.", "These runs were for 5 cuts of its faces together."]}}